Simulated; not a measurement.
{"formula": "Bi4Ti3O12", "space_group": "Pc", "property": "point defect", "of": {"defect": "Dy on Bi's site", "site": ["Bi", "2a", 0.7114, 0.25, 0.8803]}, "method": {"name": "r²SCAN supercell at one k-point, searched from several starting structures in PBEsol, corrected for its size, and set against HSE06's band edges, with the 4f electrons of Dy held in the core, as many as Dy³⁺ has", "program": "VASP 6.6.1, with our DFT code for the band edges and the permittivity, and pydefect 0.10.1 for the correction", "known_error": "This sort of defect wasn't checked systematically, but donors' levels deeper than 0.1 eV were 0.4 eV from measured ones on average, and anion vacancies' 0.6 eV; any level at which the 4f shell of Dy gains or loses an electron is missing, and so is any charge that needs one; formation energies were 0.5 eV off for Schottky and Frenkel pairs, nearly all in halides, and a like calculation of neutral oxygen vacancies was 0.8 eV off."}, "notes": ["The band edges are HSE06's, by our DFT code, 3.8 eV apart. Aligned by the mean electrostatic potential, HSE06's valence-band top lies 0.55 eV below r²SCAN's, and its conduction-band bottom 0.50 eV above r²SCAN's, whose gap is 2.77 eV with the supercell's settings. These values leave out spin–orbit coupling, which narrows the ground state's gap by 0.13 eV. Unless it is said below, a deep level stays put while those edges move, so its depth changes by that edge's shift.", "The 4f electrons of Dy are held in the core, so any band edge, level or trapping that they would bring is left out.", "An electron that might trap itself beside it wasn't sought. This Dy has no valence electron left to give once the defect's charge is 0, so at +4 the further holes are on the host's atoms. Only the nearest neighbours are listed, so longer bonds may be left out.", "The remaining notes are on the crystal's structure and ground state.", "With spin–orbit coupling a gap in r²SCAN is usually too narrow, so it needn't be nearer the real one than the gap without."], "caution": "Some of these results are doubtful; see the notes after them.", "structure": {"cell": {"a": 16.789, "b": 5.41, "c": 5.464, "beta": 99.33}, "sites": [["Bi", "2a", 0, 0.227, 0], ["Bi", "2a", 0.154, 0.2712, 0.5815], ["Bi", "2a", 0.4459, 0.2464, 0.7437], ["Bi", "2a", 0.7114, 0.25, 0.8803], ["Ti", "2a", 0.3225, 0.2508, 0.2317], ["Ti", "2a", 0.5814, 0.2524, 0.3573], ["Ti", "2a", 0.8346, 0.252, 0.49], ["O", "2a", 0.0782, 0.4896, 0.8176], ["O", "2a", 0.0784, 0.01, 0.3177], ["O", "2a", 0.2183, 0.3041, 0.1861], ["O", "2a", 0.3347, 0.0352, 0.5378], ["O", "2a", 0.3584, 0.4838, 1.0006], ["O", "2a", 0.4656, 0.1856, 0.348], ["O", "2a", 0.5661, 0.4633, 0.6677], ["O", "2a", 0.6004, 0.0267, 0.1244], ["O", "2a", 0.6983, 0.3229, 0.4671], ["O", "2a", 0.8001, 0.0282, 0.2177], ["O", "2a", 0.8276, 0.4515, 0.8026], ["O", "2a", 0.9397, 0.191, 0.5527]], "relaxed_in": "r²SCAN", "starting_structure": "a calculated one from the Materials Project"}, "values": {"stable_charges": null, "transition_levels": null, "formation_energy_with_fermi_level_at_valence_band_top_eV": null, "formation_energy_with_fermi_level_in_mid_gap_eV": null}, "ground_state": {"method": "r²SCAN", "program": "our DFT code", "energy_above_hull_meV_per_atom": 0, "magnetic_order": "none"}, "notes_on_the_results": {"notes": ["Charges from +4 to −2 were calculated, in a supercell of 152 atoms whose images lie 10.9 Å apart. There, at one mean-value k-point, away from Γ, VASP relaxed 25 defect structures with PBEsol, and then, with r²SCAN, the best at each charge that the defect held. A relaxation stops, often at its first step in the second functional, once it is predicted to gain under 4 meV more in the first or 8 meV in the second, and that gain is counted. One that runs out of steps may have up to 50 meV left. The size correction (after Kumagai and Oba) uses a static permittivity of 51 to 102 by axis. Of three sites it is on the one that is lowest at a charge of 0, by 0.23 and 0.69 eV in PBEsol. Its other charges were started only there, and on another site its levels may differ. Of the four sites that Bi has, only three were calculated.", "The defect's levels aren't settled, since the search for a trapped hole found only one that has at most a quarter of its orbital on any one atom, and whose depth this method can't give. Such a carrier can still be a small polaron that one atom shares with its neighbours. By r²SCAN or r²SCAN+rVV10, with the self-interaction taken out, most that we examined had over two thirds of their orbital on seven atoms.", "What follows is what came out all the same, and none of it is settled. As the Fermi level rises through the gap, the defect's charge goes from +4 to 0. (+4/0) isn't settled: at a charge of +1, its electron might trap itself in so polar a crystal, and no distortion that would trap it was calculated. The charge of 0 may not be stable at all, since the state at a charge of +1 may lie lower.", "At a charge of 0, it has 8 O at 2.31 to 2.58 Å, where Bi had 7 O at 2.27 to 2.74 Å. At a charge of +4, it has 8 O at 2.28 to 2.56 Å, where Bi had 7 O at 2.27 to 2.74 Å, and lies 0.3 Å off the site, and one O atom has moved 1.0 Å off its site, and two O have formed a bond of 1.46 Å.", "Formation energy, not settled: 0.00 eV with the Fermi level in mid-gap (−1.73 eV at the valence-band top and 0.00 eV at the conduction-band bottom), under the conditions of growth that favour the defect most, with chemical potentials, counted from the elements at 0 K, of −8.40 eV for Dy and −1.58 eV for Bi, in equilibrium with solid Bi₁₂TiO₂₀ from the Materials Project and solid Dy₂Ti₂O₇ from the Materials Project. Where the energy is below zero, the defect would form until it had moved the Fermi level.", "These further numbers aren't settled. A state at a charge of +1 isn't counted, since a carrier might trap itself more deeply. If it is counted, then by r²SCAN's own states, at +4, +3, +2, +1 and 0, the metastable (+2/+1) lies 0.34 eV above the valence-band top, and (+4/0) lies 0.43 eV above the valence-band top. A carrier in a wide orbital is counted from its band edge there, and moves with it from r²SCAN to HSE06. The energy of a hole in a wide orbital depends on the cell. At its one k-point, the perfect crystal's highest filled level lies 0.06 eV below the valence-band top. At a charge of +1 the search for a trapped hole found one that is bound by 0.42 eV, but only 19% of it lies on its leading atom. The distortion that traps the hole costs 0.62 eV, so that its light would peak at 2.79 eV.", "The remaining notes are on the crystal's structure and ground state.", "The ground state's band edges weren't searched for again with spin–orbit coupling, so its gap with that may be too wide.", "Without spin–orbit coupling, a wide gap in r²SCAN of an oxide of Bi is typically within about 10% of the measured edge of absorption."]}, "run_times": {"this_property": ["Our DFT code, r²SCAN single point (38 atoms, 24 k-points): 41 s on 4 vCPUs (AMD EPYC).", "Our DFT code, HSE06 single point with band energies (38 atoms, 30 k-points, bands at 4 k-points): 5.2 min on 32 vCPUs (AMD EPYC).", "Our DFT code, r²SCAN single point with band energies (38 atoms, 50 k-points, bands at 4 k-points): 23 s on 16 vCPUs (AMD EPYC).", "Our DFT code, r²SCAN DFPT Γ-point phonons, permittivity and Born charges with their ground state (38 atoms, 40 k-points, further k-points of its own for the field's response): 6.8 min on 16 vCPUs (AMD EPYC).", "Our DFT code, r²SCAN DFPT Γ-point phonons with their ground state (38 atoms, 120 k-points): 25 min on 16 vCPUs (AMD EPYC).", "pydefect, finite-size charge corrections, 29 runs: 2 to 18 s each on 4 vCPUs, summing to 2.3 min.", "Its runs, timed or not, include those on the perfect crystal, and any on an element, but not those behind its hull of competing phases."]}}